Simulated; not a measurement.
{"formula": "BaCoZn2Ga", "space_group": "P4/mmm", "property": "electric field gradients and quadrupole couplings", "method": {"name": "r²SCAN", "program": "dft", "known_error": "In our tests on 74 crystals, none a known magnet or with a U, 83 quadrupole couplings lay typically 10% from the measured ones, but small ones can be far off, and in four salts with nearly degenerate d orbitals Fe's Mössbauer splittings were mostly 1.6 to 3 times too large."}, "notes": ["The gradients are for atoms at rest. Vzz is the tensor's principal value of largest size. A coupling is the size of eQVzz/h, for the isotope's tabulated quadrupole moment Q (Stone, IAEA, INDC(NDS)-0833, 2021).", "The gradients are those of the magnetic state, whose order, uneven filling of the orbitals or slight distortion can give a site a gradient or an asymmetry that the structure's symmetry forbids. Where it makes a site's atoms differ, the largest is given. An NQR line leaves out the hyperfine field of that order, which would split it.", "The remaining notes are on the crystal's structure and ground state.", "r²SCAN puts the magnetic metals Cr, Fe and Co too low in energy beside many of their compounds, so one that has been made can seem unstable, most of all where that element is among its competing phases."], "caution": "Some of these results are doubtful; see the notes after them.", "structure": {"cell": {"a": 4.771, "c": 4.61}, "sites": [["Ba", "1a", 0, 0, 0], ["Co", "1d", 0.5, 0.5, 0.5], ["Zn", "2e", 0, 0.5, 0.5], ["Ga", "1c", 0.5, 0.5, 0]], "relaxed_in": "r²SCAN", "starting_structure": "a calculated one from the Alexandria database"}, "values": {"sites": {"Ba": {"Vzz_1e21_V_per_m2": 0.31, "asymmetry": 0.0, "isotope": "137Ba", "quadrupole_coupling_size_MHz": 1.74, "highest_NQR_line_MHz": 0.87}, "Co": {"Vzz_1e21_V_per_m2": 2.74, "asymmetry": 0.0, "isotope": "59Co", "quadrupole_coupling_size_MHz": 27.9, "highest_NQR_line_MHz": 5.97}, "Zn": {"Vzz_1e21_V_per_m2": -11.9, "asymmetry": 0.08, "isotope": "67Zn", "quadrupole_coupling_size_MHz": 35.0, "highest_NQR_line_MHz": 10.5}, "Ga": {"Vzz_1e21_V_per_m2": -16.8, "asymmetry": 0.0, "Vzz_axis": "along c (towards a neighbouring Co)", "isotope": "69Ga", "quadrupole_coupling_size_MHz": 69.6, "highest_NQR_line_MHz": 34.8}}}, "ground_state": {"method": "r²SCAN", "program": "dft", "energy_above_hull_meV_per_atom": 95, "magnetic_order": "antiferromagnetic"}, "notes_on_the_results": {"notes": ["By Löwdin's projections, Ga's p orbital along the axis of Vzz holds 1.01 electrons, and the two across it 0.77 each on average. These counts move charge from anions to cations, so they compare only between sites with like neighbours, and to about 0.03 electron. In our tests such counts followed large changes of a gradient, but not always those of about 10%.", "At Ba, Co and Zn, a coarser mesh of k-points may change the gradient by up to a quarter, or by 0.04 × 10²¹ V/m² where it is small.", "The remaining notes are on the crystal's structure and ground state.", "Only some starts reach its moments, and DFT often gives such a metal moments that the real one lacks, so this one's may not be real."]}, "run_times": {"this_property": ["r²SCAN single point with electric field gradients, 2 runs (10 atoms, spin-polarised): 50 s (10×10×10 k-mesh) and 63 s (2,000 k-points) on 16 vCPUs (AMD EPYC).", "r²SCAN single point (10 atoms, 432 k-points, spin-polarised): 23 s on 16 vCPUs (AMD EPYC).", "Together these used 36 vCPU-minutes."]}}